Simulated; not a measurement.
{"formula": "LaNbAsO", "space_group": "P4/nmm", "property": "magnetic moments under pressure", "method": {"name": "r²SCAN, from cells of slightly less and more volume with the shape and atoms relaxed, at 0 K", "program": "dft", "known_error": "In our tests of r²SCAN on three strongly magnetic metals, the net moment's fall with pressure was within 12% of the measured one in two of them, but three times too small in YFe₂, and in 29 crystals whose d ln m/d ln V was 1 or more, another meta-GGA found no magnetic order in half, and typically differed by a factor of two in the rest."}, "caution": "Some of these results are doubtful; see the notes after them.", "values": {"log_moment_slope_with_log_volume": null, "hydrostatic_bulk_modulus_GPa": 94.2}, "structure": {"origin_choice": 2, "cell": {"a": 4.059, "c": 9.536}, "sites": [["La", "2c", 0.25, 0.25, 0.371], ["Nb", "2a", 0.75, 0.25, 0], ["As", "2c", 0.25, 0.25, 0.8172], ["O", "2b", 0.75, 0.25, 0.5]], "relaxed_in": "r²SCAN", "starting_structure": "a calculated one from the Open Quantum Materials Database"}, "ground_state": {"method": "r²SCAN", "program": "dft", "energy_above_hull_meV_per_atom": 2, "magnetic_order": "antiferromagnetic", "kind_of_order_is_decided_in_this_method": false}, "notes_on_the_results": {"notes": ["With 2% less and more volume (steps of 0.02 in ln V), and the shape and atoms relaxed, in the same magnetic order, the pressure changes by +1.95 and −1.81 GPa, which is a bulk modulus of 94.2 GPa. Each 1% of volume changes a by 0.28% and c by 0.45%.", "The integral of the spin density's size, which is 0.08 μB per atom, changes by −16.19% when squeezed and by +9.03% when stretched. Those make no single slope, as where the spin state changes. The squeezed side alone gives a d ln m/d ln V of 8.09 and the stretched side 4.51, and neither counts as a result.", "The remaining notes are on the crystal's structure and ground state.", "The magnetic order is undecided, since the lowest states are too close to rank with confidence. DFT often gives a metal weak moments that the real one lacks, so this one's may not be real."]}, "run_times": {"this_property": ["r²SCAN relaxation in a fixed cell, 5 runs (16 atoms, 288 k-points, spin-polarised): from 23 s (2 steps) to 43 s (4 steps) on 16 vCPUs (AMD EPYC), summing to 2.7 min."]}}